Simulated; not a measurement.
{"formula": "IrSiS", "space_group": "P2_1/c", "property": "point defect", "of": {"defect": "S vacancy"}, "method": {"name": "HSE06 supercell at one k-point, with the atoms held where r²SCAN left them after a search in PBEsol, and corrected for its size", "program": "VASP 6.6.1, with our DFT code for the band gap and the permittivities, and pydefect 0.10.1 for the correction", "known_error": "Seven anion vacancies' levels were 0.5 eV from measured ones on average."}, "notes": ["Charges from +2 to −2 were calculated, in a supercell of 72 atoms whose images lie 11.2 Å apart. There, at one mean-value k-point, away from Γ, VASP relaxed 16 defect structures with PBEsol, and then, with r²SCAN, the best at each charge that the defect held. A relaxation stops, often at its first step in the second functional, once it is predicted to gain under 4 meV more in the first or 8 meV in the second, and that gain is counted. One that runs out of steps may have up to 50 meV left. The size correction (after Kumagai and Oba) uses a static permittivity of 15.9 to 17.2 by axis.", "This method has missed carriers that trap themselves on low-spin Co in its oxides, so it may miss one on Ir here, and a level near a band edge may in truth be deeper.", "The remaining notes are on the crystal's structure and ground state.", "The gap in r²SCAN is typically 20 to 30% too narrow, by our tests."], "caution": "Some of these results are doubtful; see the notes after them.", "structure": {"cell": {"a": 5.861, "b": 5.896, "c": 5.954, "beta": 111.6}, "sites": [["Ir", "4e", 0.2283, 0.005, 0.2079], ["Si", "4e", 0.1606, 0.1304, 0.8164], ["S", "4e", 0.3392, 0.6126, 0.1355]], "relaxed_in": "r²SCAN", "starting_structure": "a guess, made by putting other elements into another crystal's structure, and relaxing or resizing it with learned potentials"}, "values": {"host_band_gap_eV": 1.81, "stable_charges": [2, 1, 0, -1, -2], "transition_levels": [{"charges": "+2/+1", "above_valence_band_eV": 0.51, "below_conduction_band_eV": 1.3}, {"charges": "+1/0", "above_valence_band_eV": 0.68, "below_conduction_band_eV": 1.13}, {"charges": "0/-1", "above_valence_band_eV": 1.4, "below_conduction_band_eV": 0.42}, {"charges": "-1/-2", "above_valence_band_eV": 1.42, "below_conduction_band_eV": 0.39}]}, "ground_state": {"method": "r²SCAN", "program": "our DFT code", "energy_above_hull_meV_per_atom": 0, "magnetic_order": "none"}, "notes_on_the_results": {"notes": ["VASP then ran HSE06 on five of the defect's structures and on the perfect cell, with the atoms held. Those are the states that were stable in r²SCAN or might become so, and the hybrid hasn't tested any other charge. The valence-band top is the perfect cell's highest level, moved by r²SCAN's step from its k-point to the true top, and the gap of 1.8 eV is HSE06's by our DFT code. These values leave out spin–orbit coupling, which narrows the ground state's gap by 0.08 eV.", "As the Fermi level rises through the gap, the defect's charge goes from +2 to +1, then 0, then −1, then −2. (+2/+1) lies 0.51 eV above the valence-band top and 1.30 eV below the conduction-band bottom. (+1/0) lies 0.68 eV above the valence-band top and 1.13 eV below the conduction-band bottom. (0/−1) lies 1.40 eV above the valence-band top and 0.42 eV below the conduction-band bottom. (−1/−2) lies 1.42 eV above the valence-band top and 0.39 eV below the conduction-band bottom.", "Counting from the valence-band top, the study from r²SCAN's energies, in the same gap, has (+2/+1) at 0.57 eV; (+1/0) at 0.70 eV; (0/−2) at 1.44 eV. Not all of that study's levels are settled.", "At a charge of 0, its nearest Si (at first 2.27 Å away) moves about 0.05 Å inwards, and its 3 nearest Ir (at first 2.44 to 2.48 Å away) move by under 0.05 Å on average. At a charge of −1, with one unpaired electron and 40% of the atoms' spin on one Ir, its nearest Si (at first 2.27 Å away) moves about 0.15 Å inwards, and its 3 nearest Ir (at first 2.44 to 2.48 Å away) move by under 0.05 Å on average. At a charge of +1, with one unpaired electron and 50% of the atoms' spin on five Ir and three Si, its nearest Si (at first 2.27 Å away) moves about 0.2 Å outwards, and its 3 nearest Ir (at first 2.44 to 2.48 Å away) move about 0.05 Å outwards. At a charge of −2, its nearest Si (at first 2.27 Å away) moves about 0.3 Å inwards, and its 3 nearest Ir (at first 2.44 to 2.48 Å away) move by up to 0.5 Å inwards. At a charge of +2, its nearest Si (at first 2.27 Å away) moves about 0.3 Å outwards, and its 3 nearest Ir (at first 2.44 to 2.48 Å away) move about 0.1 Å outwards.", "The charges +1 and −1 are stable by 0.09 eV at most, which is within this method's error, so they may not all be stable."]}, "run_times": {"this_property": ["Our DFT code, r²SCAN single point (12 atoms, 48 k-points): 5 s on 4 vCPUs (AMD EPYC).", "Our DFT code, HSE06 single point with band energies (12 atoms, 80 k-points, bands at 7 k-points): 2.7 min on 16 vCPUs (Intel Xeon).", "Our DFT code, r²SCAN single point with band energies (12 atoms, 96 k-points, bands at 4 k-points): 16 s on 4 vCPUs (Intel Xeon).", "Our DFT code, r²SCAN DFPT Γ-point phonons, permittivity and Born charges with their ground state (12 atoms, 128 k-points, further k-points of its own for the field's response): 1.7 min on 16 vCPUs (AMD EPYC).", "pydefect, finite-size charge corrections, 21 runs: 1 to 2 s each on 4 vCPUs (AMD EPYC), summing to 39 s.", "Its runs, timed or not, include those on the perfect crystal, and the semilocal search for the defect's structures."]}}